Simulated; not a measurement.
{"formula": "BeSiAsP", "space_group": "Cc", "property": "point defect", "of": {"defect": "Nb on Si's site"}, "method": {"name": "r²SCAN supercell at one k-point, searched from several starting structures in PBEsol, corrected for its size, and set against HSE06's band edges", "program": "VASP 6.6.1, with our DFT code for the band edges and the permittivity, and pydefect 0.10.1 for the correction", "known_error": "Twenty donors' levels were 0.15 eV from measured ones on average, but the seven deeper than 0.1 eV were 0.4 off and the worst 1.4; formation energies were 0.5 eV off for Schottky and Frenkel pairs, nearly all in halides, and a like calculation of neutral oxygen vacancies was 0.8 eV off."}, "notes": ["Charges from +1 to −3 were calculated, in a supercell of 48 atoms whose images lie 9.8 Å apart. There, at one mean-value k-point, away from Γ, VASP relaxed 16 defect structures with PBEsol, and then, with r²SCAN, the best at each charge that the defect held. A relaxation stops, often at its first step in the second functional, once it is predicted to gain under 4 meV more in the first or 8 meV in the second, and that gain is counted. One that runs out of steps may have up to 50 meV left. The size correction (after Kumagai and Oba) uses a static permittivity of 10.1 to 10.5 by axis.", "Where Nb has a partly filled d or f shell, its levels are less sure, since r²SCAN misplaces such a shell.", "The remaining notes are on the crystal's structure and ground state.", "The gap in r²SCAN is typically 20 to 30% too narrow, by our tests."], "caution": "Some of these results are doubtful; see the notes after them.", "structure": {"cell": {"a": 7.39, "b": 7.39, "c": 6.372, "beta": 125.22}, "sites": [["Be", "4a", 0, 0.133, 0], ["Si", "4a", 0.0134, 0.3807, 0.4999], ["As", "4a", 0.1241, 0.1164, 0.7501], ["P", "4a", 0.1392, 0.3685, 0.2499]], "relaxed_in": "r²SCAN", "starting_structure": "a calculated one from the Open Quantum Materials Database"}, "values": {"host_band_gap_eV": 1.71, "stable_charges": [1, 0, -1], "transition_levels": [{"charges": "+1/0", "above_valence_band_eV": 0.46, "below_conduction_band_eV": 1.25}, {"charges": "0/-1", "above_valence_band_eV": 1.26, "below_conduction_band_eV": 0.45}], "formation_energy_with_fermi_level_at_valence_band_top_eV": {"+1": 2.2, "0": 2.65, "-1": 3.92, "-2": 6.44}, "formation_energy_with_fermi_level_in_mid_gap_eV": 2.65, "growth_for_these_energies": {"favours_the_defect": "most", "chemical_potentials_from_elements_at_0_K_eV": {"Nb": -1.62, "Si": -0.47}, "in_equilibrium_with": ["solid BeSiAs₂ from the Materials Project", "solid BeAs₂ (structure by analogy)", "solid Be₃P₂ (structure by analogy)", "solid NbP from the Materials Project"]}, "unpaired_electrons": {"+1": 0, "0": 1, "-1": 2}, "capture_of_a_carrier": {"charge_before": 1, "captures": "electron", "zero_phonon_line_eV": 1.25, "relaxation_energy_eV": 0.1, "mean_phonon_energy_meV": null, "huang_rhys_factor": null, "classical_barrier_to_nonradiative_capture_eV": null, "emission_peak_if_radiative_eV": 1.16, "emission_width_at_300_K_eV": 0.17}}, "ground_state": {"method": "r²SCAN", "program": "our DFT code", "energy_above_hull_meV_per_atom": 4, "magnetic_order": "none"}, "notes_on_the_results": {"notes": ["Aligned by the mean electrostatic potential, HSE06's valence-band top lies 0.28 eV below r²SCAN's, and its conduction-band bottom 0.08 eV above r²SCAN's, whose gap is 1.35 eV with the supercell's settings. Unless it is said below, a deep level stays put while those edges move, so its depth changes by that edge's shift.", "At a charge of +1, it has 2 P at 2.41 Å and 2 As at 2.49 Å, where Si had 2 P at 2.26 Å and 2 As at 2.35 Å. At a charge of 0, with one unpaired electron and 82% of the atoms' spin on one Nb, it has 2 P at 2.41 Å and 2 As at 2.49 Å, where Si had 2 P at 2.26 Å and 2 As at 2.35 Å. At a charge of −1, with two unpaired electrons and 83% of the atoms' spin on one Nb, it has 2 P at 2.43 Å and 2 As at 2.51 Å, where Si had 2 P at 2.26 Å and 2 As at 2.35 Å.", "These energies put the crystal 4 meV per atom above its competing phases of other formulas, which is within the functional's error, so it is taken as level with them, which narrows the chemical potentials' range or fixes them.", "At a charge of +1 the defect can capture an electron from the conduction-band bottom, which frees 1.25 eV. The atoms then move, by 0.9 amu^½ Å in mass-weighted distance, and give 0.10 eV to phonons, so the emission peaks at 1.16 eV. Of that relaxation, 0.02 eV is the correction for the cell's size, mostly for the ions' polarisation beyond it. The motion and its forces are only those within the cell. They relax too little within the cell for the phonons' energy to be told from noise, but by a classical estimate the band is 0.17 eV wide at half its height at 300 K. As it came, that energy is 49 meV, for a Huang–Rhys factor of 2.0, which is only for information. The two states' parabolas cross 3.5 eV up, which is the classical barrier to capture without light. Any error in HSE06's gap passes into these energies. With so little relaxation the barrier can't be told from noise either. In our tests in GaN, this method's emission peaks were 0.15 to 0.9 eV too low.", "With the Fermi level at the valence-band top, the formation energy is 9.27 eV at a charge of −3. By these runs that charge is never stable, and in a larger cell the defect may not keep it.", "At a charge of −2, where it isn't stable, the last carriers may be the band's own, which only so small a cell holds near the defect. Each charge's spin was chosen in PBEsol, at a k-point that splits degenerate levels, so a higher one may be the true one. Only the nearest neighbours are listed, so longer bonds may be left out."]}, "run_times": {"this_property": ["Our DFT code, r²SCAN single point (8 atoms, 75 k-points): 9 s on 4 vCPUs (AMD EPYC).", "Our DFT code, HSE06 single point with band energies, 2 runs (8 atoms, 5×5×5 k-mesh): 47 s (bands at 1 k-point) and 58 s (bands at 2 k-points) on 16 vCPUs (AMD EPYC).", "Our DFT code, r²SCAN single point with band energies (8 atoms, 128 k-points, bands at 4 k-points): 12 s on 4 vCPUs (AMD EPYC).", "Our DFT code, r²SCAN DFPT Γ-point phonons, permittivity and Born charges with their ground state (8 atoms, 147 k-points, 686-point k-mesh for the density and further k-points of its own for the field's response): 75 s on 16 vCPUs (AMD EPYC).", "pydefect, finite-size charge corrections, 19 runs: 2 to 3 s each on 4 vCPUs, summing to 42 s.", "Its runs, timed or not, include those on the perfect crystal, and any on an element, but not those behind its hull of competing phases."]}}